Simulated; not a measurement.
{"material": "amorphous SiO₂/largely crystalline HfO₂ with an oxide layer of Yb", "family": "dipole layers between amorphous silica and largely crystalline hafnia", "design": {"dopant": "Yb", "codopant": null, "share": 50}, "added_cations_1e14_per_cm2": {"Yb": 7.26}, "method": "Learned potentials made this structure. NEP89 quenched the two films, and PET-MAD relaxed them, and then, with every mass set to 25 u, melted the middle of the stack at 5000 K, held it at 3200 K for 4.5 ps, cooled it to 1400 K in 9 ps and then to 100 K, and relaxed it. r²SCAN in VASP at 420 eV (PAW, Γ point, dipole correction) then relaxed it for up to 12 steps, towards 0.12 eV/Å. Atoms tagged 0 stayed where the potentials put them, and those tagged 2 moved as one body. A threshold shift is the vacuum step of a blank, which is the same stack with a layer of HfO₂, less this stack's. The learned potential is poor for open 4f shells, so it melted Lu in place of Yb, and only the DFT relaxation tells the two apart. There Yb is trivalent, with its 4f electrons held in the core, so their levels are left out of the gap. Our DFT code has no PAW file of Eu, Gd or Yb with 4f in the core, so VASP calculated these cells. The undoped ones are our DFT code's.", "check_against_measurements": "This method missed its check: for six elements, differences between mean shifts were 0.32 V off, where 0.25 was allowed and predicting no change gives 0.44. That supports a large change's direction, and not its size. The other quantities are unchecked. No measured shift was compared for Yb.", "limits": "There is no silicon channel, gate metal or fixed charge, and the layer was put at the interface by hand. The potentials have no explicit long-range electrostatics. PET-MAD's energies favour large dipoles more than r²SCAN's do, so it probably exaggerates differences between layers. The slab's free faces can set its gap. The melt's height is fixed by an assumed volume for each oxide, which the added thickness mostly repeats.", "note": "This is one small glass. Its step scatters from glass to glass by 0.6 to 1.2 V, depending on the layer, so only the mean of many is a prediction. A state's shares are of its weight inside VASP's PAW spheres, and another division would give other shares.", "zero_of_the_shifts": "The blank only adds HfO₂ to HfO₂, which should shift nothing, yet its vacuum step lies 0.26 ± 0.05 V from that of the stack with no layer, for an unknown cause. So the zero of these shifts is unsure by about that much, and those from the blank were mostly more negative than the measured ones.", "threshold_shift_of_all_cells_V": {"mean": -0.272, "standard_error": 0.088, "cells": 127, "mean_from_the_stack_with_no_layer": -0.004}, "r2SCAN": {"vacuum_step_hafnia_less_silica_eV": -0.594, "slab_gap_eV": 3.864, "highest_filled_state_shares": {"Si": 0.01, "O": 0.9, "Hf": 0.0, "Yb": 0.09}, "lowest_empty_state_shares": {"Si": 0.38, "O": 0.49, "Hf": 0.0, "Yb": 0.13}, "threshold_shift_V": -0.654, "largest_force_left_eV_per_angstrom": 0.239, "dopants": {"Yb": {"effective_coordination_number": 5.13, "oxygen_bond_angstrom": 2.213, "share_of_its_oxygens_on_Si": 0.66, "share_of_its_oxygens_on_Hf": 0.38}}, "Si_O_Si_bridges": 38, "oxygens_on_one_Si": 19, "O_O_bonds": 0}, "structure_from_the_learned_potentials": {"cell_angstrom": [10.5, 10.5, 29.0], "elements": "Si O O O O O O Si O Si O O Si O Si Si O O O O O O O Si O Si Si Si O Si O O Si O Si O O O Si Si O O O O O O Si Si O O O O O O Si Si O O O O O Si Si O O O O Si O Si O Si Hf O O Hf O O Hf Hf Hf O O Hf O O Hf O O O O O O Hf Hf O O Hf O O O O O O O O Hf O O Hf O O Hf Hf O O Hf O O O O O O Hf O Hf O O O Hf O O O Hf Hf Hf Hf O O O O O Hf Hf O Yb Yb Yb O Yb O Yb O Yb O O O O Yb O O O Yb O", "tags": "11101010101011101001100101010110001111101001011000011100110100110100000121111222111222112121221211121112111222122122121122212111121221212121222211111111111111111111", "positions_angstrom": [[8.397, 2.901, 11.544], [1.348, 10.462, 10.919], [3.225, 6.386, 9.011], [4.388, 4.452, 6.053], [7.435, 8.204, 16.011], [7.135, 4.186, 5.986], [3.217, 4.303, 11.018], [8.097, 5.47, 6.362], [7.739, 3.831, 12.682], [2.338, 1.19, 5.798], [6.174, 1.101, 9.761], [5.652, 2.505, 7.431], [4.141, 7.625, 9.037], [7.757, 6.228, 10.165], [2.255, 9.059, 10.593], [0.326, 8.301, 8.423], [9.284, 7.776, 11.916], [5.387, 7.601, 8.031], [7.51, 8.94, 6.964], [5.574, 10.287, 12.063], [9.516, 8.943, 14.616], [2.685, 3.723, 7.766], [7.8, 0.941, 7.555], [0.858, 1.359, 11.851], [9.202, 10.196, 5.409], [6.07, 1.132, 11.354], [0.176, 9.542, 5.74], [8.168, 8.025, 14.56], [9.549, 5.746, 5.661], [3.471, 2.74, 11.044], [10.436, 5.849, 10.425], [5.148, 8.707, 5.769], [6.307, 1.23, 8.202], [0.181, 9.492, 7.355], [9.883, 6.003, 15.593], [7.163, 7.606, 20.082], [9.551, 8.115, 9.372], [1.882, 8.881, 14.394], [7.494, 4.942, 9.183], [5.132, 10.328, 6.026], [1.928, 8.064, 11.785], [1.743, 5.409, 5.826], [5.978, 4.854, 8.267], [3.883, 8.859, 10.048], [0.517, 6.892, 7.632], [3.472, 1.961, 9.582], [4.607, 2.66, 16.017], [0.481, 6.482, 6.058], [0.49, 7.967, 5.273], [2.345, 2.781, 5.34], [3.814, 0.568, 5.48], [4.461, 7.995, 12.928], [1.69, 8.625, 9.152], [9.996, 2.288, 11.578], [2.765, 4.144, 6.195], [6.256, 7.944, 6.7], [7.926, 3.581, 10.041], [4.729, 5.463, 14.257], [8.501, 5.274, 7.937], [4.983, 2.372, 11.727], [6.557, 0.323, 5.363], [7.849, 10.387, 6.294], [5.497, 9.143, 13.251], [9.537, 4.532, 16.234], [1.267, 0.123, 5.168], [1.096, 2.911, 9.431], [5.297, 0.058, 7.651], [2.272, 2.344, 8.511], [1.971, 1.234, 7.381], [5.749, 4.013, 6.877], [7.004, 6.656, 6.082], [9.252, 6.946, 10.548], [9.945, 2.257, 23.397], [1.794, 0.41, 19.971], [9.744, 7.413, 19.56], [0.455, 5.825, 19.76], [7.12, 0.493, 20.221], [3.547, 4.006, 23.823], [2.104, 7.504, 22.302], [4.695, 5.754, 23.389], [2.913, 4.085, 18.463], [6.008, 7.259, 17.781], [2.065, 0.218, 16.344], [9.943, 5.756, 23.405], [5.945, 5.755, 21.804], [5.987, 0.504, 23.771], [0.502, 2.197, 19.648], [1.709, 4.012, 20.202], [8.795, 7.507, 23.832], [1.815, 7.504, 20.196], [8.798, 0.513, 23.831], [6.913, 9.625, 18.105], [8.796, 4.005, 23.827], [4.694, 9.252, 23.395], [0.377, 9.172, 19.671], [0.694, 9.249, 21.82], [4.588, 0.6, 19.709], [8.588, 3.806, 17.841], [4.34, 3.427, 19.596], [0.738, 4.008, 23.77], [4.178, 9.258, 18.128], [6.923, 4.065, 20.187], [7.206, 2.252, 18.165], [3.222, 9.253, 22.008], [9.738, 7.062, 16.868], [1.676, 8.905, 18.121], [3.211, 7.426, 18.507], [8.474, 2.257, 22.008], [0.738, 0.506, 23.77], [7.36, 7.506, 22.298], [3.671, 3.908, 16.568], [3.547, 7.504, 23.822], [9.946, 9.256, 23.407], [6.02, 5.939, 19.619], [8.473, 9.258, 22.02], [3.219, 5.755, 22.006], [8.405, 0.549, 18.602], [0.701, 2.255, 21.814], [4.509, 1.45, 17.096], [6.029, 3.501, 15.77], [0.693, 5.759, 21.818], [3.226, 2.253, 22.013], [5.988, 4.011, 23.77], [5.853, 2.253, 19.736], [3.547, 0.502, 23.826], [5.621, 9.33, 19.718], [1.955, 2.299, 18.241], [0.729, 0.603, 13.28], [9.832, 4.154, 19.372], [7.361, 0.507, 22.303], [4.335, 5.622, 18.422], [8.472, 5.757, 22.017], [5.987, 7.501, 23.766], [8.102, 7.695, 17.994], [7.358, 4.008, 22.298], [2.95, 0.455, 18.156], [4.694, 2.254, 23.402], [0.84, 6.431, 15.0], [5.948, 2.261, 21.819], [7.608, 5.562, 18.154], [0.737, 7.507, 23.78], [5.948, 9.25, 21.813], [2.109, 4.004, 22.297], [2.11, 0.503, 22.299], [3.796, 7.335, 16.231], [0.262, 8.966, 12.853], [5.177, 5.597, 16.34], [2.778, 0.405, 14.429], [9.524, 9.446, 17.955], [3.043, 7.016, 14.118], [4.545, 7.574, 20.037], [5.452, 8.952, 16.453], [2.322, 2.082, 12.019], [5.759, 3.772, 13.582], [7.565, 1.489, 11.801], [9.799, 0.465, 20.056], [4.185, 2.229, 14.511], [1.772, 5.825, 18.231], [0.626, 8.776, 16.163], [7.007, 8.568, 13.55], [8.638, 6.445, 14.565], [4.874, 9.907, 14.59], [1.67, 5.003, 9.727], [9.726, 2.009, 18.021]]}, "structure_after_r2SCAN": {"cell_angstrom": [10.5, 10.5, 29.0], "elements": "Si O O O O O O Si O Si O O Si O Si Si O O O O O O O Si O Si Si Si O Si O O Si O Si O O O Si Si O O O O O O Si Si O O O O O O Si Si O O O O O Si Si O O O O Si O Si O Si Hf O O Hf O O Hf Hf Hf O O Hf O O Hf O O O O O O Hf Hf O O Hf O O O O O O O O Hf O O Hf O O Hf Hf O O Hf O O O O O O Hf O Hf O O O Hf O O O Hf Hf Hf Hf O O O O O Hf Hf O Yb Yb Yb O Yb O Yb O Yb O O O O Yb O O O Yb O", "tags": "11101010101011101001100101010110001111101001011000011100110100110100000121111222111222112121221211121112111222122122121122212111121221212121222211111111111111111111", "positions_angstrom": [[8.401, 3.004, 11.53], [1.377, 10.552, 10.814], [3.226, 6.413, 9.033], [4.388, 4.452, 6.053], [7.385, 8.53, 15.866], [7.135, 4.186, 5.986], [3.182, 4.36, 10.957], [8.097, 5.47, 6.362], [7.759, 3.984, 12.63], [2.338, 1.19, 5.798], [6.225, 1.174, 9.752], [5.652, 2.505, 7.431], [4.147, 7.649, 9.038], [7.719, 6.276, 10.141], [2.272, 9.132, 10.547], [0.326, 8.301, 8.423], [9.254, 7.863, 11.866], [5.387, 7.601, 8.031], [7.51, 8.94, 6.964], [5.458, 10.448, 11.952], [9.456, 9.217, 14.474], [2.685, 3.723, 7.766], [7.8, 0.941, 7.555], [0.853, 1.458, 11.728], [9.202, 10.196, 5.409], [6.073, 1.272, 11.328], [0.176, 9.542, 5.74], [8.106, 8.302, 14.424], [9.549, 5.746, 5.661], [3.483, 2.807, 11.004], [10.386, 5.878, 10.405], [5.148, 8.707, 5.769], [6.307, 1.23, 8.202], [0.181, 9.492, 7.355], [9.83, 6.292, 15.418], [7.073, 7.958, 19.889], [9.527, 8.133, 9.336], [1.852, 9.115, 14.306], [7.476, 4.975, 9.176], [5.132, 10.328, 6.026], [1.925, 8.15, 11.748], [1.743, 5.409, 5.826], [5.978, 4.854, 8.267], [3.885, 8.92, 9.996], [0.517, 6.892, 7.632], [3.49, 1.986, 9.563], [4.553, 2.919, 15.85], [0.481, 6.482, 6.058], [0.49, 7.967, 5.273], [2.345, 2.781, 5.34], [3.814, 0.568, 5.48], [4.41, 8.149, 12.807], [1.69, 8.631, 9.136], [9.987, 2.392, 11.508], [2.765, 4.144, 6.195], [6.256, 7.944, 6.7], [7.908, 3.622, 10.019], [4.701, 5.711, 14.135], [8.501, 5.274, 7.937], [5.014, 2.538, 11.646], [6.557, 0.323, 5.363], [7.849, 10.387, 6.294], [5.413, 9.315, 13.135], [9.46, 4.838, 16.082], [1.267, 0.123, 5.168], [1.099, 2.895, 9.448], [5.297, 0.058, 7.651], [2.272, 2.344, 8.511], [1.971, 1.234, 7.381], [5.749, 4.013, 6.877], [7.004, 6.656, 6.082], [9.212, 6.989, 10.53], [9.814, 2.608, 23.18], [1.695, 0.745, 19.785], [9.671, 7.756, 19.348], [0.366, 6.158, 19.547], [7.016, 0.831, 20.016], [3.416, 4.356, 23.607], [1.974, 7.855, 22.085], [4.565, 6.105, 23.173], [2.804, 4.394, 18.256], [5.957, 7.519, 17.587], [1.971, 0.539, 16.158], [9.812, 6.107, 23.188], [5.814, 6.106, 21.588], [5.856, 0.855, 23.554], [0.399, 2.538, 19.439], [1.622, 4.361, 19.992], [8.665, 7.858, 23.615], [1.718, 7.827, 19.999], [8.668, 0.864, 23.615], [6.835, 9.922, 17.935], [8.666, 4.356, 23.61], [4.563, 9.602, 23.178], [0.286, 9.518, 19.485], [0.564, 9.6, 21.603], [4.491, 0.91, 19.496], [8.498, 4.116, 17.665], [4.204, 3.641, 19.325], [0.607, 4.358, 23.553], [4.09, 9.55, 17.95], [6.787, 4.397, 19.974], [7.116, 2.569, 17.987], [3.092, 9.604, 21.791], [9.72, 7.389, 16.671], [1.608, 9.252, 17.965], [3.125, 7.728, 18.335], [8.343, 2.608, 21.791], [0.608, 0.857, 23.553], [7.229, 7.857, 22.081], [3.613, 4.164, 16.399], [3.416, 7.855, 23.606], [9.815, 9.606, 23.19], [5.95, 6.291, 19.418], [8.342, 9.609, 21.804], [3.088, 6.106, 21.79], [8.307, 0.873, 18.41], [0.571, 2.606, 21.598], [4.43, 1.678, 16.883], [5.98, 3.768, 15.63], [0.562, 6.11, 21.601], [3.095, 2.604, 21.796], [5.857, 4.362, 23.553], [5.754, 2.567, 19.54], [3.417, 0.853, 23.609], [5.526, 9.657, 19.527], [1.855, 2.604, 18.048], [0.682, 0.705, 13.15], [9.762, 4.47, 19.176], [7.23, 0.858, 22.087], [4.243, 5.914, 18.288], [8.341, 6.108, 21.8], [5.856, 7.852, 23.549], [8.054, 7.999, 17.812], [7.227, 4.358, 22.081], [2.865, 0.765, 17.987], [4.563, 2.605, 23.186], [0.76, 6.642, 14.728], [5.817, 2.612, 21.603], [7.615, 5.904, 18.022], [0.606, 7.858, 23.563], [5.817, 9.601, 21.596], [1.978, 4.355, 22.08], [1.98, 0.854, 22.082], [3.721, 7.575, 16.096], [0.243, 9.063, 12.773], [5.099, 5.855, 16.204], [2.738, 0.647, 14.259], [9.46, 9.786, 17.758], [2.948, 7.222, 14.01], [4.473, 7.895, 19.829], [5.383, 9.225, 16.313], [2.354, 2.116, 11.987], [5.729, 4.02, 13.458], [7.551, 1.606, 11.836], [9.7, 0.804, 19.848], [4.164, 2.494, 14.331], [1.684, 6.154, 18.03], [0.551, 9.179, 16.046], [6.949, 8.809, 13.398], [8.546, 6.722, 14.433], [4.79, 10.111, 14.447], [1.626, 5.038, 9.706], [9.624, 2.338, 17.833]]}, "run_times": ["melt and quench of 2 cells with the learned potential PET-MAD, 64 runs (164 atoms): 2,050 to 5,884 s each on 4 vCPUs (AMD EPYC, Intel Xeon).", "r²SCAN relaxation in VASP, 128 runs (164 atoms): 921 to 14,231 s each on 16 vCPUs (AMD EPYC, Intel Xeon).", "HSE06 single point in VASP, 4 runs (164 atoms): 1,206 to 1,840 s each on 16 vCPUs (AMD EPYC)."]}